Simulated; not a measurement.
{"formula": "H3PO3", "space_group": "Pna2_1", "property": "relaxed structure and formation energy", "method": {"name": "r²SCAN+rVV10", "program": "dft", "known_error": "On molecular and organic crystals with hydrogen in our tests, none with a Hubbard U, it put 14 formation energies 0.1 eV per atom below their measured enthalpies, and made volumes 5% too small, on average. Its competing phases and elements may have used any of our builds. Put on one zero, their energies agreed within 0.13 meV per atom in nine of ten, but about one magnetic run in fifty ended in another state."}, "notes": ["A learned potential took the relaxation's first steps, and DFT finished it. No distortion of lower symmetry was looked for, except any that an order of spins or orbitals brings, so the crystal may be unstable against one.", "The hull is built from a list of measured and predicted phases of these elements, in the same method. Most of those were relaxed by a learned potential and then loosely by DFT, which in a few left the potential's cell as it was.", "The formation energy leaves out zero-point energy, which matters with so much hydrogen.", "The cohesive energy is relative to free atoms, and not to free molecules.", "A label such as H1 counts that element's sites, in the structure's order.", "The relaxed crystal is itself among the listed phases, one from the Materials Project.", "In a crystal of molecules, the gap in r²SCAN+rVV10 was typically 35 to 45% narrower than by G₀W₀ in our tests."], "caution": "Some of these results are doubtful; see the notes after them.", "values": {"formation_energy_eV_per_atom": -1.406, "energy_above_hull_meV_per_atom": 6, "cohesive_energy_eV_per_atom": 4.13, "band_gap_eV": 7.78, "gap_is_direct": false, "least_direct_gap_eV": 7.87, "density_g_per_cm3": 1.96, "volume_Å3_per_atom": 9.92, "magnetic_order": "none", "dimensions_of_bonding": 0, "is_polar": true, "nearest_neighbours_Å": {"H–O": 1.01, "H–P": 1.39, "P–O": 1.5}, "neighbours": {"H1 and H5": "1 P at 1.39 Å", "H2, H3, H4 and H6": "1 O at 1.01 Å, facing 1 O at 1.53 to 1.57 Å (O–H···O 168 to 177°)", "P1 and P2": "1 H at 1.39 Å and 3 O at 1.50 to 1.55 Å", "O1, O2, O3 and O6": "1 H at 1.01 Å and 1 P at 1.55 Å", "O4 and O5": "1 P at 1.50 to 1.51 Å"}, "lowest_mixture_of_other_formulas": [{"formula": "(H3PO4)2·H2O", "space_group": "P2_1/c", "share_of_atoms": 0.905, "formation_energy_eV_per_atom": -1.559, "structure_is_from": "the Materials Project"}, {"formula": "PH3", "space_group": "Pnma", "share_of_atoms": 0.061, "formation_energy_eV_per_atom": -0.027, "structure_is_from": "our own calculations"}, {"formula": "P15H", "space_group": "P-1", "share_of_atoms": 0.035, "formation_energy_eV_per_atom": -0.005, "structure_is_by_analogy": true}], "energy_above_that_mixture_meV_per_atom": 6}, "measured": ["Measured: formation enthalpy -1.428 eV/atom (relative to white phosphorus).", "Measured: formation enthalpy -964 kJ/mol (298 K).", "Measured: formation enthalpy -230.5 kcal/mol, or -1.428 eV/atom (relative to white phosphorus)."], "structure": {"cell": {"a": 7.05, "b": 11.937, "c": 6.6}, "sites": [["H", "4a", 0.0109, 0.1513, 0], ["H", "4a", 0.0361, 0.2339, 0.4462], ["H", "4a", 0.0896, 0.5623, 0.4394], ["H", "4a", 0.1768, 0.9791, 0.7749], ["H", "4a", 0.2077, 0.5977, 0.866], ["H", "4a", 0.1973, 0.3093, 0.734], ["P", "4a", 0.0185, 0.8774, 0.2986], ["P", "4a", 0.0474, 0.623, 0.7513], ["O", "4a", 0.0098, 0.2545, 0.2998], ["O", "4a", 0.0377, -0.0024, 0.77], ["O", "4a", 0.1059, 0.6321, 0.5249], ["O", "4a", 0.0872, 0.2035, 0.6643], ["O", "4a", 0.1031, 0.4635, 0.291], ["O", "4a", 0.2356, 0.8829, 0.2581]], "relaxed_in": "r²SCAN+rVV10", "before_relaxation": {"source": "a calculated one from the Materials Project", "space_group": "Pna2_1", "cell": {"a": 7.342, "b": 12.252, "c": 6.97}, "sites": [["H", "4a", 0.0318, 0.1542, 0], ["H", "4a", 0.0409, 0.2414, 0.4706], ["H", "4a", 0.0746, 0.5589, 0.4775], ["H", "4a", 0.1894, 0.988, 0.7936], ["H", "4a", 0.2022, 0.595, 0.8715], ["H", "4a", 0.2153, 0.3086, 0.7483], ["P", "4a", 0.0028, 0.8711, 0.3072], ["P", "4a", 0.0375, 0.6199, 0.779], ["O", "4a", 0.0139, 0.2598, 0.3298], ["O", "4a", 0.056, 0.0077, 0.772], ["O", "4a", 0.0748, 0.629, 0.5589], ["O", "4a", 0.0921, 0.2127, 0.6805], ["O", "4a", 0.1024, 0.4656, 0.3349], ["O", "4a", 0.2133, 0.8786, 0.2769]]}}, "notes_on_the_results": {"notes": ["The strongest bonds, judged by their lengths, form separate H₃PO₃ groups, and the shortest contact between those is H–O at 1.53 Å. Between atoms other than H it is O–O at 2.54 Å.", "The formation energy is relative to H₂ molecules, black P (measured enthalpies usually start from red P or else from white P, which lies higher) and O₂ molecules.", "Learned potentials relaxed some other structures of this formula and put them higher, and DFT didn't calculate them, so one may still be lower.", "No moments survive from a start with parallel spins.", "The band gap is indirect, from a point near k = (0.43, 0, 0) to a point near k = (0.48, 0.5, 0.35). The least direct gap lies at a point near k = (0.48, 0.5, 0.28). Here k is in the reciprocal axes of the conventional cell."]}, "run_times": {"relaxation_and_ground_state": ["The learned potential PET-MAD, first guess at the structure, which DFT may not use (56 atoms): 24 s on 4 vCPUs (Intel Xeon).", "r²SCAN+rVV10 single point (56 atoms, 18 k-points, spin-polarised): 20 s on 16 vCPUs (AMD EPYC).", "r²SCAN+rVV10 relaxation, 2 runs (56 atoms): 26 s (72 k-points, 2 steps) and 29 s (18 k-points, 11 steps) on 16 vCPUs (AMD EPYC).", "r²SCAN+rVV10 single point with band energies, 3 runs (56 atoms, 18 k-points): from 17 s (bands at 21 k-points) to 34 s (bands at 49 k-points) on 16 vCPUs (AMD EPYC), summing to 84 s.", "Together these used 44 vCPU-minutes."]}}